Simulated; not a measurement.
{"formula": "RbAlSiO4", "space_group": "Pna2_1", "property": "point defect", "of": {"defect": "Al vacancy"}, "method": {"name": "r²SCAN supercell at one k-point, searched from several starting structures in PBEsol, corrected for its size, and set against HSE06's band edges", "program": "VASP 6.6.1, with our DFT code for the band edges and the permittivity, and pydefect 0.10.1 for the correction"}, "notes": ["Charges from +3 to −3 were calculated, in a supercell of 56 atoms whose images lie 10.2 Å apart. There, at one mean-value k-point, away from Γ, VASP relaxed 55 defect structures with PBEsol, and then, with r²SCAN, the best at each charge that the defect held. A relaxation stops, often at its first step in the second functional, once it is predicted to gain under 4 meV more in the first or 8 meV in the second, and that gain is counted. One that runs out of steps may have up to 50 meV left. The size correction (after Kumagai and Oba) uses a static permittivity of 6.5 to 7.7 by axis.", "Each charge's spin was chosen at a k-point that splits degenerate levels, and in PBEsol unless another came close there, so a higher one may be the true one. Only the nearest neighbours are listed, so longer bonds may be left out.", "The remaining notes are on the crystal's structure and ground state.", "The gap in r²SCAN is typically 20 to 30% too narrow, by our tests."], "caution": "Some of these results are doubtful; see the notes after them.", "values": {"stable_charges": null, "transition_levels": null, "formation_energy_with_fermi_level_at_valence_band_top_eV": null, "formation_energy_with_fermi_level_in_mid_gap_eV": null}, "structure": {"cell": {"a": 8.756, "b": 9.209, "c": 5.324}, "sites": [["Rb", "4a", 0.0011, 0.2065, 0], ["Al", "4a", 0.1875, 0.5832, 0.0196], ["Si", "4a", 0.1934, 0.416, 0.52], ["O", "4a", 0.0097, 0.415, 0.5184], ["O", "4a", 0.2423, 0.9595, 0.743], ["O", "4a", 0.2429, 0.0337, 0.2237], ["O", "4a", 0.2476, 0.7564, 0.1024]], "relaxed_in": "r²SCAN", "starting_structure": "a calculated one from the Materials Project"}, "ground_state": {"method": "r²SCAN", "program": "our DFT code", "energy_above_hull_meV_per_atom": 0, "magnetic_order": "none"}, "notes_on_the_results": {"notes": ["The band edges are HSE06's, by our DFT code, 6.3 eV apart. Aligned by the mean electrostatic potential, HSE06's valence-band top lies 0.83 eV below r²SCAN's, and its conduction-band bottom 0.22 eV above r²SCAN's, whose gap is 5.20 eV with the supercell's settings. Unless it is said below, a deep level stays put while those edges move, so its depth changes by that edge's shift.", "The defect's levels aren't settled, since at a charge of +3, +2, +1, 0 and −1 the whole cell rearranged. Started from the same rearrangement, the perfect supercell gains nothing that matters in PBEsol, so the rearrangement is the defect's own, and reaches too far for this cell.", "The study goes on without counting those runs of the defect, so none of the numbers below is settled. As the Fermi level rises through the gap, the defect's charge goes from +2 to +1, then 0, then −2, then −3. (+2/+1) lies 1.06 eV above the valence-band top and 5.19 eV below the conduction-band bottom. (+1/0) lies 1.47 eV above the valence-band top and 4.78 eV below the conduction-band bottom. (0/−2) isn't settled: it comes out 2.03 eV above the valence-band top and 4.22 eV below the conduction-band bottom, but would move towards the trapped hole's level by as much as that one is too deep, divided by its change of charge. The crossing (0/−3) doesn't depend on that, and lies 2.80 eV above the valence-band top. (−2/−3) lies 4.34 eV above the valence-band top and 1.91 eV below the conduction-band bottom: its hole traps itself on a single O (one with 3 Rb and 1 Si neighbours). That comes from the closed shell's own orbital, counted from the band edge, which avoids the self-interaction that spreads such a carrier. This level moves with that edge, so HSE06's shift is no part of its depth.", "At a charge of −3, one Rb atom nearby moves 1.1 Å towards the site, and then has 6 O at 2.74 to 3.29 Å, while one other Rb atom moves 0.7 Å towards the site. At a charge of 0, with three unpaired electrons and 80% of the atoms' spin on four O, its 4 nearest O (at first 1.73 to 1.76 Å away) move about 0.2 Å outwards. At a charge of +1, one O atom nearby moves 2.5 Å, into the empty site, and then has 2 O at 1.44 to 1.49 Å. At a charge of +2, with one unpaired electron and 75% of the atoms' spin on one O, one O atom nearby moves 1.8 Å, into the empty site, and then has 2 O at 1.42 to 1.50 Å. At a charge of −2 the defect has the trapped hole. 82% of its orbital is on one O, with 12% on another O nearby. The first O's bond to Si, of 1.57 Å, lengthens by 0.07 Å, and its 3 bonds to Rb, of 2.64 to 2.96 Å, lengthen by between 0.10 and 0.55 Å. The O moves 0.25 Å relative to those neighbours.", "Formation energy, not settled: 4.50 eV with the Fermi level in mid-gap (4.16 eV at the valence-band top and −3.66 eV at the conduction-band bottom), under the conditions of growth that favour the defect most, with a chemical potential, counted from the element at 0 K, of −7.24 eV for Al, in equilibrium with O₂ gas at 1000 K and 1 bar and solid Rb₂Si₂O₅ (structure by analogy). Under the conditions that favour it least, it costs 6.46 eV more. Where the energy is below zero, the defect would form until it had moved the Fermi level.", "At a charge of 0 the defect can capture an electron from the conduction-band bottom, which frees 3.91 eV. Its luminescence isn't settled, since its levels aren't, so these numbers are only for information. The atoms then move, by 7.3 amu^½ Å in mass-weighted distance, and give 0.81 eV to phonons, so the emission peaks at 3.11 eV. Of that relaxation, 0.51 eV is the correction for the cell's size, mostly for the ions' polarisation beyond it. The motion and its forces are only those within the cell. By the forces that set off that motion, the phonons' mean energy is 90 meV, and so the Huang–Rhys factor is 9.0. That makes the band 0.63 eV wide at half its height in the cold, and 0.65 eV at 300 K. The two states' parabolas cross 3.0 eV up, which is the classical barrier to capture without light. Any error in HSE06's gap passes into these energies. This capture is at the level (0/−1), 2.34 eV above the valence-band top and 3.91 eV below the conduction-band bottom. That isn't among the levels above, since the state at a charge of −1 misses being stable by 0.31 eV where it comes nearest. In that state, with two unpaired electrons and 82% of the atoms' spin on four O, its 4 nearest O (at first 1.73 to 1.76 Å away) move by 0.1 to 0.4 Å outwards.", "At a charge of +3, +2, +1, 0 and −1 at least one starting structure didn't settle, or rearranged the whole cell, and is left out. At a charge of −1 or above, the vacancy's holes can bond the anions around it in many ways. So further starting structures brought those anions together, or moved one towards the empty site. The most promising new structures, if any, were also relaxed in r²SCAN, and count where it finds them clearly lower. A still lower one isn't ruled out.", "These further numbers aren't settled. States at a charge of +3, +2, +1, 0 and −1 aren't counted, since the whole cell rearranged. If they are counted, then by r²SCAN's own states, at +3, +2, +1, 0, −1, −2 and −3, without the trapped one, (+2/+1) lies 0.95 eV above the valence-band top, (+1/−1) lies 2.00 eV above the valence-band top, (−1/−3) lies 2.64 eV below the conduction-band bottom, the uncounted state at a charge of +3 misses being stable by 0.49 eV and the uncounted state at a charge of 0 misses being stable by 0.57 eV."], "on_the_method": {"known_error": "This sort of defect wasn't checked systematically, but donors' levels deeper than 0.1 eV were 0.4 eV from measured ones on average, and anion vacancies' 0.6 eV; formation energies were 0.5 eV off for Schottky and Frenkel pairs, nearly all in halides, and a like calculation of neutral oxygen vacancies was 0.8 eV off."}}, "run_times": {"this_property": ["Our DFT code, r²SCAN single point (28 atoms, 24 k-points): 16 s on 4 vCPUs (AMD EPYC).", "Our DFT code, HSE06 single point with band energies (28 atoms, 18 k-points, bands at 1 k-point): 2.0 min on 16 vCPUs (AMD EPYC).", "Our DFT code, r²SCAN single point with band energies (28 atoms, 54 k-points, bands at 4 k-points): 26 s on 4 vCPUs (AMD EPYC).", "Our DFT code, r²SCAN DFPT Γ-point phonons, permittivity and Born charges with their ground state (28 atoms, 24 k-points, further k-points of its own for the field's response): 70 s on 16 vCPUs (AMD EPYC).", "pydefect, finite-size charge corrections, 76 runs: 2 to 4 s each on 4 vCPUs, summing to 2.7 min.", "Its runs, timed or not, include those on the perfect crystal, and any on an element, but not those behind its hull of competing phases."]}}